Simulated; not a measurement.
{"material": "amorphous Si₄₇C₂₄H₂₀N₉ at 2.369 g/cm³", "family": "covalent amorphous films", "design": {"base": "Si", "second": "C", "second_percent": 24, "third": "H", "third_percent": 20, "fourth": "N", "fourth_percent": 9, "packing": 97}, "nominal_atomic_percent": {"C": 24.0, "H": 20.0, "N": 9.0, "Si": 47.0}, "method": "One cell of this glass, which learned potentials quenched from the melt and DFT then relaxed. One cell's values scatter about the glass's. Springs hindered gas molecules from forming while it was hot, and where there is Si they also hinder any O from bonding to C or H. The density is an input. So fast a quench leaves far more dangling bonds than a real film has, and the composition may really crystallise or unmix. VASP then calculated the cells in r²SCAN+rVV10 at one k-point, without spin. A cell counts as relaxed if no force is over 0.15 eV/Å. A learned potential proposes how the ions follow a strain or a field, and directions in which it slides are pinned. That can leave one cell's modulus a fifth too high. The moduli are Voigt's averages, an upper bound. Neighbours are counted within 0.4 Å of the sum of their covalent radii but not across four-membered rings, and their means are over the atoms other than hydrogen. The mean bond length averages each kind of bond's median, and leaves out bonds to hydrogen. The formation energy is from the elements' crystals and molecules, whose runs had their own cutoff and k-meshes, with no correction. The electrons' responses are plain r²SCAN's. The spectrum is of independent electrons on a finer mesh, with the empty bands raised by HSE06's shift. The index is at 633 nm, from ε∞ in a finite field, with that spectrum's dispersion. A defect's absorption can pull a cell's index below √ε∞.", "check_against_measurements": {"summary": "Against measurements on deposited films, at their measured densities, this method's mean error, and its root-mean-square error in a change, were: Young's modulus 15% high and 31% (9 cases, and 4 with no value); index 31% high and 76% (10 cases, and 7 with no value); dielectric constant κ 4% low and 23% (13 cases, and 1 with no value). Over amorphous materials of all sorts, they were 1% high and 2% for 50 bond lengths, and 1% high and 13% for 53 coordination numbers. The index did no better than predicting no change. No formation energy or thermal conductivity was compared.", "properties": {"Young's modulus": {"bar": "missed, with an error in a change of 31%, against a bar of 22% and 143% for predicting no change", "least_change_taken_as_resolved": "37%"}, "dielectric constant κ": {"bar": "missed, with an error in a change of 23%, against a bar of 15% and 40% for predicting no change", "least_change_taken_as_resolved": "27%"}, "mean bond length": {"bar": "missed, with an error in a change of 2.7% among films, against a bar of 2% and 22% for predicting no change", "least_change_taken_as_resolved": "4%"}, "mean coordination number": {"bar": "missed, with an error in a change of 13% (15% among films), against a bar of 10% and 69% for predicting no change", "least_change_taken_as_resolved": "17%"}}, "failed": {"refractive index": "an error in a change of 76%, against a bar of 3.5% and 18% for predicting no change"}}, "atoms_in_the_cell": {"C": 28, "H": 24, "N": 10, "Si": 55}, "density_g_per_cm3": 2.369, "youngs_modulus_gpa": 149.039, "mean_coordination": 3.828, "mean_bond_length_angstrom": 2.009, "formation_energy_ev_per_atom": -0.02, "pressure_gpa": -2.149, "bulk_modulus_gpa": 80.487, "shear_modulus_gpa": 62.549, "hse06_gap_between_levels_at_gamma_ev": 0.332, "failures": ["It gave no response to a field. Its ε∞ was very uneven or far too large, as a level in the gap can make it, and is left out."], "structure_from_the_learned_potential": {"cubic_cell_side_angstrom": 11.276, "positions_angstrom": {"C": [[10.428, 2.844, 5.087], [9.057, 3.284, 11.005], [1.716, 2.811, 7.068], [1.372, 7.878, 1.076], [3.843, 5.544, 4.535], [1.483, 11.222, 9.96], [8.291, 2.293, 2.748], [11.037, 7.845, 6.886], [3.472, 5.38, 7.404], [6.379, 5.399, 6.282], [0.947, 3.237, 10.135], [3.985, 3.208, 9.407], [5.754, 0.002, 5.947], [6.232, 2.585, 0.489], [6.326, 5.392, 10.502], [2.903, 5.782, 10.455], [11.104, 0.448, 7.134], [5.224, 8.27, 5.527], [2.477, 0.679, 9.397], [5.42, 1.64, 3.476], [7.576, 2.598, 5.685], [9.929, 3.091, 8.004], [5.871, 7.274, 8.586], [5.867, 5.828, 9.16], [6.961, 3.179, 8.621], [5.836, 6.004, 0.429], [6.732, 4.494, 3.314], [4.732, 2.851, 6.367]], "H": [[10.609, 8.308, 10.214], [0.332, 11.191, 6.318], [5.905, 5.202, 3.33], [9.475, 4.148, 0.262], [6.606, 9.844, 8.173], [4.212, 9.797, 9.246], [4.648, 0.19, 10.884], [7.367, 0.784, 9.973], [6.638, 7.858, 9.108], [11.16, 7.116, 6.085], [7.515, 4.994, 2.727], [0.512, 0.336, 7.972], [3.427, 9.903, 0.572], [9.473, 7.786, 4.382], [10.439, 5.637, 4.429], [4.933, 7.809, 8.761], [1.715, 10.188, 10.241], [0.02, 8.81, 6.466], [3.021, 8.381, 7.413], [0.504, 7.594, 7.642], [1.345, 1.795, 3.989], [3.371, 6.464, 7.273], [0.842, 8.417, 0.27], [6.365, 5.639, 1.308]], "N": [[9.329, 9.433, 8.502], [8.173, 0.602, 7.669], [9.485, 10.029, 5.804], [5.205, 7.623, 2.656], [7.627, 9.64, 4.243], [0.679, 5.262, 8.202], [5.334, 0.811, 8.493], [9.391, 6.334, 8.682], [8.029, 7.783, 6.586], [0.003, 5.89, 10.833]], "Si": [[3.494, 8.905, 6.097], [4.615, 4.735, 6.054], [10.398, 2.636, 9.783], [9.782, 9.682, 10.182], [3.08, 2.045, 5.932], [7.059, 0.839, 0.143], [9.816, 4.672, 5.372], [6.806, 4.854, 7.958], [9.013, 6.898, 1.266], [6.521, 10.022, 1.095], [7.229, 3.64, 10.519], [0.18, 2.614, 3.551], [8.624, 8.647, 5.23], [1.332, 9.168, 2.496], [8.999, 10.856, 4.336], [0.112, 6.443, 1.252], [10.263, 4.991, 7.745], [9.497, 10.774, 7.341], [4.429, 2.889, 0.028], [4.186, 11.257, 9.491], [2.253, 2.477, 8.975], [10.972, 1.109, 1.52], [3.64, 2.288, 3.478], [11.156, 2.282, 6.762], [6.359, 7.277, 6.685], [5.239, 7.776, 1.016], [1.781, 4.719, 6.965], [7.473, 4.408, 5.072], [2.989, 7.341, 0.238], [3.115, 10.633, 1.839], [8.78, 9.249, 1.033], [3.448, 4.561, 3.001], [5.93, 1.77, 5.316], [5.984, 9.866, 4.717], [10.431, 10.274, 2.469], [6.552, 11.199, 7.611], [8.22, 2.347, 7.494], [1.169, 5.079, 9.893], [2.947, 1.616, 1.347], [8.829, 1.953, 4.44], [1.143, 2.85, 0.709], [11.014, 0.414, 10.452], [6.573, 2.781, 2.472], [9.806, 6.618, 10.377], [4.046, 5.08, 9.132], [5.222, 2.513, 8.214], [8.903, 1.906, 1.112], [1.92, 5.73, 4.722], [4.023, 5.131, 0.747], [3.916, 11.169, 6.402], [4.396, 7.325, 4.056], [1.059, 4.573, 2.509], [9.368, 7.842, 7.718], [5.224, 11.011, 2.872], [2.148, 8.05, 4.364]]}}, "structure_relaxed_by_dft": {"cubic_cell_side_angstrom": 11.276, "positions_angstrom": {"C": [[10.41, 2.857, 5.088], [9.062, 3.302, 11.011], [1.718, 2.827, 7.037], [1.362, 7.876, 1.068], [3.86, 5.558, 4.519], [1.463, 11.233, 9.912], [8.284, 2.303, 2.753], [11.052, 7.801, 6.976], [3.472, 5.386, 7.386], [6.392, 5.409, 6.278], [0.96, 3.252, 10.097], [3.978, 3.201, 9.395], [5.728, 0.003, 5.982], [6.221, 2.559, 0.48], [6.332, 5.394, 10.507], [2.878, 5.798, 10.434], [11.112, 0.446, 7.127], [5.219, 8.283, 5.532], [2.486, 0.676, 9.352], [5.398, 1.634, 3.473], [7.57, 2.591, 5.68], [9.919, 3.082, 7.998], [5.847, 7.277, 8.595], [5.855, 5.826, 9.173], [6.982, 3.183, 8.625], [5.844, 6.007, 0.426], [6.701, 4.502, 3.307], [4.73, 2.844, 6.373]], "H": [[11.005, 8.748, 10.306], [0.335, 11.2, 6.295], [5.892, 5.234, 3.312], [9.444, 4.136, 0.343], [6.611, 9.814, 8.182], [4.193, 9.77, 9.234], [4.649, 0.124, 10.876], [7.473, 0.761, 9.972], [6.598, 7.872, 9.136], [11.269, 6.997, 6.274], [7.51, 4.968, 2.719], [0.528, 0.332, 7.964], [3.413, 9.869, 0.534], [9.45, 7.739, 4.37], [10.479, 5.632, 4.438], [4.894, 7.801, 8.75], [1.676, 10.196, 10.211], [11.257, 8.738, 6.462], [3.051, 8.389, 7.422], [0.48, 7.702, 7.806], [1.316, 1.796, 4.128], [3.392, 6.476, 7.248], [0.876, 8.429, 0.236], [6.373, 5.65, 1.313]], "N": [[9.339, 9.405, 8.522], [8.18, 0.575, 7.643], [9.533, 9.984, 5.805], [5.269, 7.653, 2.664], [7.636, 9.66, 4.273], [0.651, 5.272, 8.167], [5.409, 0.82, 8.572], [9.296, 6.25, 8.683], [8.022, 7.789, 6.6], [11.227, 5.898, 10.788]], "Si": [[3.475, 8.928, 6.092], [4.617, 4.723, 6.04], [10.398, 2.659, 9.781], [9.86, 9.72, 10.178], [3.064, 2.06, 5.886], [7.105, 0.821, 0.128], [9.8, 4.673, 5.352], [6.717, 4.817, 7.944], [8.988, 6.905, 1.321], [6.523, 10.027, 1.101], [7.234, 3.622, 10.527], [0.193, 2.616, 3.563], [8.633, 8.628, 5.232], [1.313, 9.193, 2.487], [9.027, 10.853, 4.358], [0.093, 6.448, 1.215], [10.239, 4.958, 7.726], [9.517, 10.747, 7.342], [4.421, 2.861, 0.016], [4.186, 11.241, 9.471], [2.254, 2.469, 8.929], [10.983, 1.146, 1.523], [3.635, 2.323, 3.469], [11.154, 2.282, 6.746], [6.345, 7.291, 6.69], [5.259, 7.794, 1.016], [1.778, 4.723, 6.947], [7.462, 4.399, 5.051], [2.984, 7.322, 0.275], [3.111, 10.642, 1.788], [8.799, 9.26, 0.987], [3.445, 4.597, 2.966], [5.922, 1.757, 5.326], [5.982, 9.882, 4.743], [10.426, 10.291, 2.441], [6.554, 11.178, 7.627], [8.224, 2.327, 7.476], [1.141, 5.089, 9.861], [2.915, 1.636, 1.348], [8.829, 1.948, 4.433], [1.109, 2.866, 0.67], [11.017, 0.462, 10.418], [6.564, 2.776, 2.484], [9.636, 6.379, 10.417], [4.02, 5.071, 9.117], [5.216, 2.489, 8.213], [8.905, 1.882, 1.128], [1.929, 5.763, 4.74], [4.026, 5.104, 0.722], [3.844, 11.193, 6.376], [4.417, 7.352, 4.041], [1.066, 4.564, 2.446], [9.351, 7.814, 7.749], [5.201, 11.003, 2.878], [2.167, 8.077, 4.344]]}}, "run_times": ["melt and quenches on learned NEPs in LAMMPS, and an anneal on PET-MAD-S 1.6, 6 runs (117 to 119 atoms): 5,128 to 5,593 s each on 4 vCPUs (AMD EPYC).", "r²SCAN+rVV10 relaxation in VASP, 6 runs (117 to 119 atoms): 443 to 1,067 s each on 16 vCPUs (AMD EPYC, Intel Xeon).", "r²SCAN response to a field in VASP, 4 runs (117 atoms): 902 to 2,456 s each on 16 vCPUs (AMD EPYC, Intel Xeon).", "r²SCAN+rVV10 force constants in VASP, 4 runs (117 atoms): 525 to 699 s each on 16 vCPUs (AMD EPYC).", "r²SCAN+rVV10 elastic constants in VASP, 6 runs (117 to 119 atoms): 635 to 1,097 s each on 16 vCPUs (AMD EPYC, Intel Xeon).", "HSE06 levels in VASP, 4 runs (117 atoms): 107 to 167 s each on 16 vCPUs (AMD EPYC, Intel Xeon).", "r²SCAN optical spectrum in VASP, 4 runs (117 atoms): 333 to 592 s each on 16 vCPUs (AMD EPYC, Intel Xeon)."]}